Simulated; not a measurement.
{"formula": "Mg14ZrGa", "space_group": "Amm2", "property": "optical response and colour of a metal", "method": {"name": "r²SCAN", "program": "dft", "known_error": "In our tests on 21 metals, its reflectance near 633 nm missed the measured one by 4 percentage points in the median, but by 19 to 28 in copper, TiN and AuAl₂, and in an earlier test by 38 in VN."}, "notes": ["The spectrum is that of independent particles, without local fields or spin–orbit coupling. The free electrons' damping isn't calculated, but taken as 0.1 eV. The transitions between bands are smeared by 0.1 eV, and their lifetimes, which would smooth peaks and dips, are left out.", "A reflectance is a flat surface's at normal incidence, and the colour is that of its mirror reflection in daylight. They and ε are means over polarisations. The film is free-standing and has that mean ε, and the sunlight is AM1.5G. The sphere is far smaller than the wavelength, and a value for a range is a mean over photon energy.", "The lowest plasmon is taken as the first energy at which ε₁ rises through zero with an ε₂ under 2, or under 5 if that zero is sharp. The strongest peak of energy loss can lie far higher. Over 8 eV ε₁ often grazes zero, so the plasmon can be many eV wide, and another zero could have counted. Its energy hasn't been tested against measurement."], "caution": "The crystal's structure or ground state is in some doubt; see the notes after the results.", "structure": {"cell": {"a": 10.19, "b": 6.161, "c": 11.121}, "sites": [["Mg", "2a", 0, 0, 0.0009], ["Mg", "2a", 0, 0, 0.5], ["Mg", "4c", 0.248, 0, 0.6616], ["Mg", "4c", 0.2612, 0, 0.1575], ["Mg", "4d", 0, 0.2472, 0.25], ["Mg", "4e", 0.5, 0.2463, 0.756], ["Mg", "8f", 0.253, 0.2473, 0.4138], ["Zr", "2b", 0.5, 0, 0.5065], ["Ga", "2b", 0.5, 0, 0.9959]], "relaxed_in": "r²SCAN", "starting_structure": "a calculated one from the Alexandria database"}, "values": {"unscreened_plasma_energy_of_free_electrons_eV": 4.02, "least_unscreened_plasma_energy_over_polarisations_eV": 3.6, "polarisation_of_plasmon_and_onset": "along c", "lowest_plasmon_eV": 11.7, "interband_onset_eV": null, "reflectance_percent": {"450 nm": 78, "550 nm": 78, "633 nm": 79, "650 nm": 79}, "permittivity_at_633_nm": {"ε1": -24, "ε2": 20}, "interband_ε2": {"0.5 eV": 157, "0.75 eV": 94, "1 eV": 60, "1.25 eV": 51, "1.5 eV": 36, "2 eV": 19, "3 eV": 7.3, "5 eV": 1.4}, "plasmonic_quality_−ε1/ε2_at_633_nm": 1.2, "colour_CIELAB": {"L*": 91, "a*": 1, "b*": 0, "C*": 1}, "sunlight_absorbed_by_an_opaque_piece_percent": 21, "daylight_through_a_10_nm_film_percent": 19, "width_of_hyperbolic_range_eV": 0.0, "absorption_of_a_small_sphere_in_water_um2_per_um3": {"400 to 700 nm": 9.7, "700 to 1350 nm": 2.4}, "mean_interband_ε2_from_800_to_2500_nm": 72}, "ground_state": {"method": "r²SCAN", "program": "dft", "energy_above_hull_meV_per_atom": 76, "magnetic_order": "none"}, "notes_on_the_results": {"notes": ["The free electrons' plasma energy is 4.02 eV (3.6 along a, 4.2 along b and 4.2 along c). The plasmon is given for light polarised along c, where the crystal conducts best. With the transitions between bands, the lowest plasmon lies at 11.70 eV, where that polarisation's ε₁ rises through zero and ε₂, with the free electrons' part, is 0.14.", "For light polarised along c, the ε₂ of the transitions between bands is already over 1 at 0.3 eV, the lowest energy that is looked at, so no onset is given. A clear window, in which it stays under 1 just above the plasmon, is looked for only where the plasmon lies under 5 eV.", "At 633 nm, depending on the polarisation, it reflects 82% along a, 76% along b and 78% along c, a contrast of 6 points.", "The absorption of a small sphere of it in water has no strong, clear peak between 0.5 and 5 eV, but rises to 214 μm² per μm³ by 5 eV. The sphere's plasmon needs ε₁ near −3.5 and a small ε₂.", "The remaining notes are on the crystal's structure and ground state.", "Learned potentials relaxed some other structures of this formula and put them higher, and DFT didn't calculate them, so one may still be lower."]}, "run_times": {"this_property": ["r²SCAN single point with independent-particle optics (16 atoms, 180 k-points, 90-point k-mesh for the optics, 191 bands, k·p interpolation between the k-points): 47 s on 16 vCPUs (AMD EPYC)."]}}